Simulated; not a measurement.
{"formula": "CaPd6Sb4", "space_group": "P-6m2", "property": "plasma frequency and Fermi velocity", "method": {"name": "r²SCAN", "program": "The DFT code and BoltzTraP2 26.3.1", "known_error": "In our tests on 28 metals, its plasma frequencies missed the measured ones by 13% in the median and were mostly too high, most of all in the magnets Fe and FeSn, at 1.7 and 2.6 times the measured."}, "notes": ["BoltzTraP2 interpolated the bands from 228 irreducible k-points. The sums over the Fermi surface are at 300 K, without spin–orbit coupling. The plasma frequency is Drude's, unscreened. All electrons are taken to have one mean free path λ, which isn't calculated. Correlations that make electrons heavier are left out."], "values": {"plasma_frequency_eV": 3.97, "rms_fermi_velocity_1e5_m_per_s": 5.6, "resistivity_times_mean_free_path_1e-16_ohm_m2": 18.2, "lowest_plasma_frequency_eV": 3.69, "highest_plasma_frequency_eV": 4.47, "resistivity_times_mean_free_path_along_best_axis_1e-16_ohm_m2": 14.5, "resistivity_times_mean_free_path_along_worst_axis_1e-16_ohm_m2": 20.8}, "structure": {"cell": {"a": 7.715, "c": 4.175}, "sites": [["Ca", "1a", 0, 0, 0], ["Pd", "3j", 0.5396, 0.4604, 0], ["Pd", "3k", 0.2032, 0.7968, 0.5], ["Sb", "1c", "1/3", "2/3", 0], ["Sb", "3k", 0.8131, 0.1869, 0.5]], "relaxed_in": "r²SCAN", "starting_structure": "a calculated one from the Alexandria database"}, "ground_state": {"method": "r²SCAN", "program": "dft", "energy_above_hull_meV_per_atom": 36, "magnetic_order": "none"}, "notes_on_the_results": {"notes": ["The plasma frequency is 3.69 eV in the ab plane and 4.47 along c, with a root mean square of 3.97. On their own k-mesh, these sums have 0.38 states per eV and atom at the Fermi level.", "The resistivity times λ is 20.8 × 10⁻¹⁶ Ω m² in the ab plane and 14.5 along c, with a harmonic mean of 18.2."]}, "run_times": {"this_property": ["r²SCAN single point with band energies (11 atoms, 250 k-points, bands at 42 k-points): 34 s on 4 vCPUs (AMD EPYC).", "r²SCAN single point with band energies, 4 runs (11 atoms, 250 k-points): from 23 s (bands at 108 k-points) to 40 s (bands at 320 k-points) on 16 vCPUs, summing to 2.2 min.", "BoltzTraP2, band interpolation and Boltzmann transport, 3 runs (11 atoms, 6 bands): from 4 s (42 irreducible k-points) to 5 s (108 irreducible k-points) on 4 vCPUs (AMD EPYC), summing to 13 s.", "Together these used 39 vCPU-minutes."]}}